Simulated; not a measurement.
{"formula": "GaS2BrO8", "space_group": "C2/m", "property": "spin–orbit splittings at the band edges", "method": {"name": "r²SCAN with spin–orbit coupling", "program": "dft", "known_error": "In our tests on 11 semiconductors with no atom heavier than tellurium, r²SCAN's split-off energies were typically 5% under the measured ones (in Carrier and Wei, arXiv:cond-mat/0403409), while its gaps are usually too narrow, and its spin splittings have had only one test against measurement (Sakano et al., arXiv:1205.3005)."}, "notes": ["The bands, and so the gap, were made self-consistent with spin–orbit coupling, with no atom moved.", "The crystal has an inversion, which with time reversal keeps every level twofold, so no band's spins are split.", "Coordinates of k are in the reciprocal axes of the conventional cell.", "The remaining notes are on the crystal's structure and ground state.", "The gap in r²SCAN is typically 20 to 30% too narrow, by our tests."], "values": {"r²SCAN_gap_without_the_coupling_eV": 2.79, "r²SCAN_gap_with_the_coupling_eV": 2.77, "valence_top_at": "zone-boundary point k = (1, 0, −0.5)", "conduction_bottom_at": "zone-boundary point k = (1, 0, −0.5)", "valence_spin_splitting_meV": 0, "valence_spin_splitting_coefficient_α_eV_Å": 0, "conduction_spin_splitting_meV": 0, "conduction_spin_splitting_coefficient_α_eV_Å": 0}, "structure": {"cell": {"a": 8.694, "b": 5.078, "c": 8.291, "beta": 103.82}, "sites": [["Ga", "2a", 0, 0, 0], ["S", "4i", 0.3046, 0, 0.8045], ["Br", "2c", 0, 0, 0.5], ["O", "4i", 0.1864, 0, 0.9036], ["O", "4i", 0.2354, 0, 0.6224], ["O", "8j", 0.0944, 0.264, 0.1606]], "relaxed_in": "r²SCAN", "starting_structure": "a calculated one from the Alexandria database"}, "ground_state": {"method": "r²SCAN", "program": "dft", "energy_above_hull_meV_per_atom": 56, "magnetic_order": "none"}, "notes_on_the_results": {"notes": ["Without the coupling, neither edge is a threefold level that lies clear of the other bands, so no split-off energy is given."]}, "run_times": {"this_property": ["r²SCAN+SOC single point with band energies (12 atoms, 63 k-points, with a search for the band edges over many further k-points): 14 s on 16 vCPUs (Intel Xeon)."]}}